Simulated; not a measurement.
{"formula": "Cs2KMnF6", "space_group": "I4/mmm", "property": "relaxed structure and ground state", "method": {"name": "PBE0", "program": "dft", "in_general": "The crystal is relaxed with density functional theory in a plane-wave PAW code, using PBE0, a hybrid functional with a quarter of exact exchange, with spin. DFT starts from a learned potential's guess (PET-MAD or PET-OMat) where that lies near the starting structure, and from the starting structure too where the guess goes far. A few collinear magnetic orders are tried wherever a moment survives, and the relaxation keeps the starting symmetry unless such an order lowers it. All this is at 0 K, for perfectly ordered crystals, without zero-point energy, spin–orbit coupling, a Hubbard U or long-range dispersion forces. Here r²SCAN relaxes each crystal first and searches its magnetic orders. PBE0 then relaxes it again on a coarser k-mesh, and its energy is corrected to the usual mesh by the change that r²SCAN shows between the two. In HSE06, where we tested it, that leaves an error of about 2 meV per atom in an insulator, and up to 20 in a metal. Where both functionals give a crystal no moments and a gap of over 0.15 eV, and r²SCAN shows that the coarser mesh displaces its structure, that is corrected in the same way."}, "structure": {"cell": {"a": 6.338, "c": 9.421}, "sites": [["Cs", "4d", 0, 0.5, 0.25], ["K", "2a", 0, 0, 0], ["Mn", "2b", 0, 0, 0.5], ["F", "4e", 0, 0, 0.2753], ["F", "8h", 0.2918, 0.2918, 0]], "relaxed_in": "PBE0", "starting_structure": "a calculated one from the Materials Project", "before_relaxation": {"space_group": "Fm-3m", "cell": {"a": 9.218}, "sites": [["Cs", "8c", 0.25, 0.25, 0.25], ["K", "4a", 0, 0, 0], ["Mn", "4b", 0.5, 0.5, 0.5], ["F", "24e", 0.2842, 0, 0]]}}, "values": {"volume_Å3_per_atom": 18.93, "density_g_per_cm3": 4.16, "formation_energy_eV_per_atom": -2.913, "band_gap_eV": 4.49, "least_direct_gap_eV": 4.51, "magnetic_order": "ferromagnetic", "net_spin_moment_μB_per_formula_unit": 4.0, "largest_atomic_spin_moment_μB": 3.3}, "notes_on_the_results": {"notes": ["Relaxed Cs₂KMnF₆: space group I4/mmm, 10 atoms in the primitive cell, 18.93 Å³ per atom, 4.16 g/cm³", "The crystal began in space group Fm-3m with 10 atoms in the primitive cell, and lost some of that symmetry.", "Neighbours: Cs has 12 F (4 at 3.18 and 8 at 3.27 Å) [distorted CsF₁₂ cuboctahedron]. K has 6 F (2 at 2.59 and 4 at 2.62 Å) [KF₆ octahedron]. Mn has 6 F (4 at 1.87 and 2 at 2.12 Å) [MnF₆ octahedron, uneven bonds]. F1 has 1 Mn at 2.12 Å, 1 K at 2.59 Å and 4 Cs at 3.18 Å. F2 has 1 Mn at 1.87 Å, 1 K at 2.62 Å and 4 Cs at 3.27 Å. The shortest Cs–K distance is 3.95 Å and Cs–Mn 3.95 Å.", "Formation energy: −2.913 eV per atom, from bcc Cs (space group Im-3m), bcc K (space group Im-3m), antiferromagnetic δ-Mn (space group Im-3m, not its usual form) and F₂ molecules.", "Magnetism: undecided, since PBE0 can't rank its best parallel and opposed orders. The results here are for the one that is ferromagnetic, with a net moment of 4.00 μB per formula unit (μ₀M = 0.246 T). The moments within atomic spheres, whose radii are about 0.4 of each atom's shortest bond and so grow with it, are Mn 3.30, F1 0.06 μB. r²SCAN searched the magnetic orders from seven collinear starts, and its best with opposed spins was then relaxed in PBE0 too. In PBE0 that lies within 0.1 meV per Mn of parallel spins, which is too little to rank them. In r²SCAN itself, the best order with opposed spins lies within 0.1 meV per Mn of parallel spins.", "r²SCAN had relaxed the crystal to 18.44 Å³ per atom.", "Band gap (PBE0): 4.49 eV, indirect, from the zone-boundary point k = (0.5, 0, 0.5) to the zone-boundary point k = (0.5, 0.5, 0.5). Both edges belong to the majority spin. The least direct gap within one spin is 4.51 eV, at the zone-boundary point k = (0.5, 0.5, 0.5). On this structure r²SCAN's gap is 1.25 eV, and its least direct gap within one spin is 1.27 eV. Here k is in the reciprocal axes of the conventional cell."]}, "run_times": {"this_calculation": ["The learned potential PET-OMat, first guess at the structure, which DFT may not use (10 atoms): 10 s on 4 vCPUs (Intel Xeon).", "r²SCAN single point, 16 runs (spin-polarised): from 5 s (10 atoms, 4×4×4 k-mesh) to 14 s (20 atoms, 64 k-points, light settings) on 4 vCPUs (AMD EPYC), summing to 2.1 min.", "r²SCAN single point, 4 runs (20 atoms, 100 k-points, spin-polarised): 9 to 13 s each on 16 vCPUs (AMD EPYC), summing to 41 s.", "r²SCAN relaxation, 3 runs (spin-polarised): from 6 s (10 atoms, 6×6×6 k-mesh, 5 steps) to 24 s (20 atoms, 64 k-points, 9 steps) on 16 vCPUs, summing to 38 s.", "PBE0 single point, 2 runs (20 atoms, 16 k-points, spin-polarised): 31 to 52 s each on 16 vCPUs.", "PBEsol+U single point, 4 runs (20 atoms, 8 k-points, spin-polarised): 5 to 6 s each on 4 vCPUs (AMD EPYC), summing to 21 s.", "PBEsol+U search for the lowest filling of the orbitals, 2 runs (20 atoms, 8 k-points, spin-polarised, light settings): 8 s each on 4 vCPUs (AMD EPYC).", "PBE0 single point, 2 runs (20 atoms, 16 k-points, spin-polarised): 73 s to 2.3 min each on 16 vCPUs.", "PBE0 relaxation, 2 runs (20 atoms, 16 k-points, spin-polarised, 6 steps): 90 s to 1.8 min each on 16 vCPUs (AMD EPYC).", "r²SCAN single point with band energies, 2 runs (10 atoms, 200 k-points, spin-polarised): 6 s (bands at 61 k-points) and 6 s (bands at 36 k-points) on 16 vCPUs (Intel Xeon).", "r²SCAN single point with band energies (10 atoms, 200 k-points, bands at 7 k-points, spin-polarised): 7 s on 4 vCPUs (AMD EPYC).", "PBE0 single point with band energies (10 atoms, 75 k-points, bands at 4 k-points, spin-polarised): 62 s on 16 vCPUs (Intel Xeon).", "Together these used 3.1 vCPU-hours."]}}